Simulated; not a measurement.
{"formula": "CsNaAgAs", "space_group": "P2_1/m", "property": "relaxed structure and formation energy", "method": {"name": "r²SCAN+rVV10", "program": "dft"}, "notes": ["A learned potential took the relaxation's first steps, and DFT finished it. No distortion of lower symmetry was looked for, except any that an order of spins or orbitals brings, so the crystal may be unstable against one.", "The hull is built from a list of measured and predicted phases of these elements, in the same method. Most of those were relaxed by a learned potential and then loosely by DFT, which in a few left the potential's cell as it was.", "In our tests the cohesive energies of 22 transition metals missed by 0.4 eV per atom on average, and a compound carries its elements' errors in proportion.", "The formation energy is relative to bcc Cs, bcc Na, fcc Ag and grey As.", "Our list of phases has no other structure of this formula, so none was compared."], "caution": "Some of these results are doubtful; see the notes after them.", "values": {"formation_energy_eV_per_atom": -0.444, "energy_above_hull_meV_per_atom": 33, "cohesive_energy_eV_per_atom": 2.48, "band_gap_eV": 1.09, "gap_is_direct": false, "least_direct_gap_eV": 1.35, "density_g_per_cm3": 4.46, "volume_Å3_per_atom": 31.54, "magnetic_order": "none", "dimensions_of_bonding": 3, "is_polar": false, "nearest_neighbours_Å": {"Ag–As": 2.54, "Na–As": 2.96, "Cs–As": 3.6}, "neighbours": {"Cs": "4 As (1 at 3.60, 2 at 3.78 and 1 at 3.89 Å), 2 Na at 3.62 and 3.84 Å and 2 Ag at 3.84 Å", "Na": "3 As (1 at 2.96 and 2 at 3.09 Å) and 2 Ag at 3.16 Å [NaAs₃, flat, with angles of 114 and 130°]", "Ag": "2 As at 2.54 Å (180° apart), 2 Ag at 2.80 Å and 2 Na at 3.16 Å", "As": "2 Ag at 2.54 Å (67° apart), 3 Na (1 at 2.96 and 2 at 3.09 Å) and 4 Cs (1 at 3.60, 2 at 3.78 and 1 at 3.89 Å)"}, "shortest_distances_of_other_pairs_Å": {"Na–Na": 3.28, "Cs–Cs": 3.93}, "lowest_mixture_of_other_formulas": [{"formula": "Cs3Ag3As2", "space_group": "R-3m", "share_of_atoms": 0.667, "formation_energy_eV_per_atom": -0.444, "structure_is_by_analogy": true}, {"formula": "Na3As", "space_group": "P6_3/mmc", "share_of_atoms": 0.333, "formation_energy_eV_per_atom": -0.544, "structure_is_from": "the Materials Project"}], "energy_above_that_mixture_meV_per_atom": 33}, "structure": {"cell": {"a": 6.619, "b": 5.608, "c": 6.867, "beta": 98.11}, "sites": [["Cs", "2e", 0.2087, 0.25, 0.5481], ["Na", "2e", 0.4312, 0.25, 0.0957], ["Ag", "2a", 0, 0, 0], ["As", "2e", 0.7214, 0.25, 0.8045]], "relaxed_in": "r²SCAN+rVV10", "before_relaxation": {"source": "a calculated one from the Open Quantum Materials Database", "space_group": "P2_1/m", "cell": {"a": 6.675, "b": 5.722, "c": 6.862, "beta": 99.55}, "sites": [["Cs", "2e", 0.2064, 0.25, 0.5466], ["Na", "2e", 0.4405, 0.25, 0.1021], ["Ag", "2a", 0, 0, 0], ["As", "2e", 0.7174, 0.25, 0.8019]]}}, "notes_on_the_results": {"notes": ["Through its 3 As, Na shares edges with 2 Na, and corners with 2 Na (Na–As–Na 130°). That count leaves out Cs and Ag.", "No moments survive from a start with parallel spins.", "The band gap is indirect, from the zone-boundary point k = (0.5, 0, 0) to Γ. The least direct gap lies at Γ. Here k is in the reciprocal axes of the conventional cell.", "At its size, the gap in r²SCAN+rVV10 is typically 20 to 40% too narrow, by our tests, and can be under half the real one."], "on_the_method": {"known_error": "On compounds with a large volume per atom in our tests, it missed measured formation enthalpies by 0.06 eV per atom and volumes by 1.7% on average. Its competing phases and elements may have used any of our builds. Put on one zero, their energies agreed within 0.13 meV per atom in nine of ten, but about one magnetic run in fifty ended in another state."}}, "run_times": {"relaxation_and_ground_state": ["The learned potential PET-MAD, first guess at the structure, which DFT may not use (8 atoms): 16 s on 4 vCPUs (Intel Xeon).", "r²SCAN+rVV10 single point, 2 runs (8 atoms): 9 s (36 k-points, spin-polarised) and 18 s (168 k-points) on 4 vCPUs (Intel Xeon).", "r²SCAN+rVV10 relaxation (8 atoms, 36 k-points, 6 steps): 14 s on 4 vCPUs (Intel Xeon).", "r²SCAN+rVV10 single point with band energies (8 atoms, 36 k-points, bands at 103 k-points): 8 s on 16 vCPUs (Intel Xeon).", "r²SCAN+rVV10 single point with band energies, 4 runs (8 atoms, 36 k-points): from 7 s (bands at 10 k-points) to 14 s (bands at 36 k-points) on 4 vCPUs (Intel Xeon), summing to 44 s.", "Together these used 8.9 vCPU-minutes."]}}